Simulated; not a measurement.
{"formula": "BaThBr6", "space_group": "Pmma", "property": "point defect", "of": {"defect": "Tb on Th's site"}, "method": {"name": "HSE06 supercell at one k-point, with the atoms held where r²SCAN+rVV10 left them after a search in PBEsol, and corrected for its size, with the 4f electrons of Tb held in the core, as many as Tb³⁺ has", "program": "VASP 6.6.1, with our DFT code for the band gap and the permittivities, and pydefect 0.10.1 for the correction", "known_error": "This sort of defect wasn't checked systematically, but donors' levels deeper than 0.1 eV were 0.3 eV from measured ones on average, and anion vacancies' 0.5 eV; any level at which the 4f shell of Tb gains or loses an electron is missing, and so is any charge that needs one; it binds localised holes less deeply than our study in r²SCAN, by up to 2 eV in the widest gaps."}, "notes": ["Charges from +1 to −1 were calculated, in a supercell of 48 atoms whose images lie 10.5 Å apart. There, at one mean-value k-point, away from Γ, VASP relaxed eight defect structures with PBEsol, and then, with r²SCAN+rVV10, the best at each charge that the defect held. A relaxation stops, often at its first step in the second functional, once it is predicted to gain under 4 meV more in the first or 8 meV in the second, and that gain is counted. One that runs out of steps may have up to 50 meV left. The size correction (after Kumagai and Oba) uses a static permittivity of 7.4 to 14.3 by axis.", "Only the nearest neighbours are listed, so longer bonds may be left out.", "The remaining notes are on the crystal's structure and ground state.", "The gap of a halide in r²SCAN+rVV10 is typically 25 to 35% too narrow, by our tests.", "With spin–orbit coupling a gap in r²SCAN+rVV10 is usually too narrow, so it needn't be nearer the real one than the gap without."], "caution": "Some of these results are doubtful; see the notes after them.", "structure": {"cell": {"a": 9.434, "b": 4.545, "c": 11.584}, "sites": [["Ba", "2e", 0.25, 0, 0.2472], ["Th", "2f", 0.25, 0.5, 0.7682], ["Br", "2e", 0.25, 0, 0.5899], ["Br", "2f", 0.25, 0.5, 0.0405], ["Br", "4i", 0.0717, 0, 0.8622], ["Br", "4j", 0.0366, 0.5, 0.3497]], "relaxed_in": "r²SCAN+rVV10", "starting_structure": "a calculated one from the Materials Project"}, "values": {"host_band_gap_eV": 4.0, "stable_charges": [0, -1], "further_charges_may_be_stable": true, "transition_levels": [{"charges": "0/-1", "above_valence_band_eV": null, "below_conduction_band_eV": null}]}, "ground_state": {"method": "r²SCAN+rVV10", "program": "our DFT code", "energy_above_hull_meV_per_atom": 45, "magnetic_order": "none"}, "notes_on_the_results": {"notes": ["VASP then ran HSE06 on two of the defect's structures and on the perfect cell, with the atoms held. Those are the states that were stable in r²SCAN or might become so, and the hybrid hasn't tested any other charge. The valence-band top is the perfect cell's highest level, moved by r²SCAN's step from its k-point to the true top, and the gap of 4.0 eV is HSE06's by our DFT code. These values leave out spin–orbit coupling, which narrows the ground state's gap by 0.17 eV.", "As the Fermi level rises through the gap, the defect's charge goes from 0 to −1. (0/−1) isn't settled: at a charge of 0, the study in r²SCAN, with self-interaction taken out, traps its hole, and the hybrid binds it less than that study does, and by under 0.6 eV if at all, on a structure from that study. It isn't known whether the defect can turn positive.", "Counting from the valence-band top, the study from r²SCAN+rVV10's energies, in the same gap, has (0/−1) at 0.97 eV. That study's energy at a charge of 0 isn't plain r²SCAN's, whose self-interaction tends to spread a carrier. The trapped hole's energy is taken from its orbital, as calculated in the same structure without that carrier.", "At a charge of −1, it has 9 Br at 3.01 to 3.22 Å, where Th had 9 Br at 3.03 to 3.15 Å.", "With self-interaction taken out, the study in r²SCAN traps a hole 0.97 eV from the valence-band top, at a charge of 0. Methods can differ by half an eV or more on such a carrier, even on one structure.", "The 4f electrons of Tb are held in the core, so any band edge, level or trapping that they would bring is left out. Much of the conduction-band bottom lies on Th, whose 5f levels r²SCAN+rVV10 misplaces, so the defect's levels are less sure than usual.", "These further numbers aren't settled. A state at a charge of 0 isn't counted, since a carrier is bound less than in r²SCAN with its self-interaction taken out. If it is counted, then by HSE06's own states, at 0 and −1, (0/−1) lies 0.47 eV above the valence-band top.", "No starting structure put a second hole into the first one's distortion, so a state with two may lie lower than any here, which would deepen its level or add one.", "HSE06 often makes so wide a gap too narrow, by a few tenths of an eV or, in the widest, by over 2 eV, so levels may lie further from one edge or both than is given, and one just inside the true gap may be missed."]}, "run_times": {"this_property": ["Our DFT code, r²SCAN single point, 2 runs (16 atoms): 12 s (20 k-points) and 25 s (84 k-points) on 4 vCPUs (AMD EPYC).", "Our DFT code, r²SCAN single point with band energies, 2 runs (16 atoms, 20 k-points): 8 s (bands at 26 k-points) and 18 s (bands at 55 k-points) on 16 vCPUs (AMD EPYC).", "Our DFT code, HSE06 single point with band energies (16 atoms, 20 k-points, bands at 2 k-points): 3.4 min on 16 vCPUs (Intel Xeon).", "Our DFT code, r²SCAN single point with band energies (16 atoms, 63 k-points, bands at 4 k-points): 12 s on 4 vCPUs (Intel Xeon).", "Our DFT code, r²SCAN DFPT Γ-point phonons, permittivity and Born charges with their ground state (16 atoms, 20 k-points, further k-points of its own for the field's response): 46 s on 16 vCPUs (Intel Xeon).", "pydefect, finite-size charge corrections, 16 runs: 2 to 5 s each on 4 vCPUs (AMD EPYC), summing to 39 s.", "Its runs, timed or not, include those on the perfect crystal, and the semilocal search for the defect's structures."]}}